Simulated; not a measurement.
{"formula": "YCuSe2", "space_group": "P2/m", "property": "point defect", "of": {"defect": "interstitial Cu"}, "method": {"name": "HSE06 supercell at one k-point, with the atoms held where r²SCAN left them after a search in PBEsol, and corrected for its size", "program": "VASP 6.6.1, with our DFT code for the band gap and the permittivities, and pydefect 0.10.1 for the correction"}, "notes": ["Charges from +3 to −1 were calculated, in a supercell of 48 atoms whose images lie 9.5 Å apart. There, at one mean-value k-point, away from Γ, VASP relaxed eleven defect structures with PBEsol, and then, with r²SCAN, the best at each charge that the defect held. A relaxation stops, often at its first step in the second functional, once it is predicted to gain under 4 meV more in the first or 8 meV in the second, and that gain is counted. One that runs out of steps may have up to 50 meV left. The size correction (after Kumagai and Oba) uses a static permittivity of 11.6 to 17.1 by axis.", "Where Cu has a partly filled d or f shell, its levels are less sure, since its structures and spins come from semilocal functionals, and a hybrid too can misplace such a shell.", "Only its likeliest places were calculated, so a lower one may have been missed. Only the nearest neighbours are listed, so longer bonds may be left out.", "A shallow level's depth isn't the hybrid's own, since the model takes its mass and permittivity from the study in r²SCAN.", "The remaining notes are on the crystal's structure and ground state.", "r²SCAN puts Cu's and Ag's filled d levels too high, so such a compound's gap is typically 0.6 to 1.1 eV too narrow, and can close."], "caution": "Some of these results are doubtful; see the notes after them.", "values": {"host_band_gap_eV": 1.61, "stable_charges": [1, 0], "transition_levels": [{"charges": "+1/0", "above_valence_band_eV": 1.58, "below_conduction_band_eV": 0.02, "kind": "shallow donor"}]}, "structure": {"cell": {"a": 6.448, "b": 4.07, "c": 7.048, "beta": 91.22}, "sites": [["Y", "1a", 0, 0, 0], ["Y", "1f", 0, 0.5, 0.5], ["Cu", "2m", 0.3663, 0, 0.3397], ["Se", "2m", 0.2532, 0, 0.6718], ["Se", "2n", 0.2557, 0.5, 0.1711]], "relaxed_in": "r²SCAN", "starting_structure": "a calculated one from the Alexandria database"}, "ground_state": {"method": "r²SCAN", "program": "our DFT code", "energy_above_hull_meV_per_atom": 7, "magnetic_order": "none"}, "notes_on_the_results": {"notes": ["VASP then ran HSE06 on two of the defect's structures and on the perfect cell, with the atoms held. Those are the states that were stable in r²SCAN or might become so, with any other spin that lay lowest in PBEsol but that neither of the two could hold, and the hybrid hasn't tested any other charge. The valence-band top is the perfect cell's highest level, moved by r²SCAN's step from its k-point to the true top, and the gap of 1.6 eV is HSE06's by our DFT code.", "As the Fermi level rises through the gap, the defect's charge goes from +1 to 0. (+1/0) is shallow: no deeper state of its electron was found, and a hydrogen-like model with a calculated band mass of 0.39 free-electron masses binds it by roughly 0.024 eV. No negative state was found to be stable in the gap.", "Counting from the valence-band top, the study from r²SCAN's energies, in the same gap, has (+1/0) shallow, about 0.024 eV from the conduction-band bottom by a hydrogen-like model.", "At a charge of +1, it has 4 Se at 2.43 to 2.51 Å.", "In HSE06 some of the charge is in a band at a charge of 0, so that state is left out.", "These further numbers aren't settled. A state at a charge of 0 isn't counted, since some of the charge is in a band. If it is counted, then by HSE06's own states, at +1 and 0, (+1/0) lies 0.22 eV inside the conduction band. The energy of so spread an electron depends on the cell. At its one k-point, the perfect crystal's lowest empty level lies 0.48 eV above the conduction-band bottom, and the electron gains up to 0.12 eV by exchange with itself.", "Another form of this crystal is 4 meV per atom lower, so this one may be unstable to a distortion that this supercell can't hold."], "on_the_method": {"known_error": "This sort of defect wasn't checked systematically, but donors' levels deeper than 0.1 eV were 0.3 eV from measured ones on average, and anion vacancies' 0.5 eV."}}, "run_times": {"this_property": ["Our DFT code, r²SCAN single point (8 atoms, 48 k-points): 9 s on 4 vCPUs (Intel Xeon).", "Our DFT code, HSE06 single point with band energies (8 atoms, 105 k-points, bands at 3 k-points): 3.4 min on 16 vCPUs (Intel Xeon).", "Our DFT code, r²SCAN single point with band energies (8 atoms, 96 k-points, bands at 4 k-points): 24 s on 4 vCPUs (Intel Xeon).", "Our DFT code, r²SCAN DFPT Γ-point phonons, permittivity and Born charges with their ground state (8 atoms, 128 k-points, 432-point k-mesh for the density and further k-points of its own for the field's response): 4.1 min on 16 vCPUs (Intel Xeon).", "pydefect, finite-size charge corrections, 13 runs: 2 to 3 s each on 4 vCPUs (AMD EPYC), summing to 34 s.", "Its runs, timed or not, include those on the perfect crystal, and the semilocal search for the defect's structures."]}}